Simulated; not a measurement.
{"formula": "MgZr5P6", "space_group": "C2/m", "property": "electric field gradients and quadrupole couplings", "method": {"name": "r²SCAN", "program": "our DFT code", "known_error": "In our tests on 74 crystals, 83 quadrupole couplings of various elements lay typically 10% from the measured ones, and within 25% four times in five, though small ones can be far off."}, "notes": ["The gradients are for atoms at rest. Vzz is the tensor's principal value of largest size. A coupling is the size of eQVzz/h, for the isotope's tabulated quadrupole moment Q (Stone, IAEA, INDC(NDS)-0833, 2021). A site's number counts its element's sites in the structure's order."], "structure": {"cell": {"a": 6.49, "b": 11.231, "c": 6.491, "beta": 109.45}, "sites": [["Mg", "2a", 0, 0, 0], ["Zr", "2d", 0, 0.5, 0.5], ["Zr", "4g", 0, 0.3345, 0], ["Zr", "4h", 0, 0.164, 0.5], ["P", "4i", 0.2486, 0, 0.7533], ["P", "8j", 0.2491, 0.1658, 0.2501]], "relaxed_in": "r²SCAN", "starting_structure": "a calculated one from the Alexandria database"}, "values": {"sites": {"Mg": {"Vzz_1e21_V_per_m2": -0.06, "asymmetry": 0.09, "Vzz_axis": "towards a neighbouring P", "isotope": "25Mg", "quadrupole_coupling_size_MHz": 0.268, "highest_NQR_line_MHz": 0.08}, "Zr1": {"Vzz_1e21_V_per_m2": 1.49, "asymmetry": 0.27, "isotope": "91Zr", "quadrupole_coupling_size_MHz": 6.34, "highest_NQR_line_MHz": 1.87}, "Zr2": {"Vzz_1e21_V_per_m2": 0.89, "asymmetry": 0.17, "isotope": "91Zr", "quadrupole_coupling_size_MHz": 3.78, "highest_NQR_line_MHz": 1.13}, "Zr3": {"Vzz_1e21_V_per_m2": 0.92, "asymmetry": 0.16, "isotope": "91Zr", "quadrupole_coupling_size_MHz": 3.91, "highest_NQR_line_MHz": 1.17}, "P1": {"Vzz_1e21_V_per_m2": 0.68, "asymmetry": 0.27}, "P2": {"Vzz_1e21_V_per_m2": 0.31, "asymmetry": 0.41}}}, "ground_state": {"method": "r²SCAN", "program": "our DFT code", "energy_above_hull_meV_per_atom": 29, "magnetic_order": "none"}, "repeats": [{"of": "a calculation of field gradients", "report": ["Electric field gradients at Mg, by VASP in r²SCAN, for the crystal at rest. Vzz is the tensor's principal value of largest size, in 10²¹ V/m², and η its asymmetry. C_Q is the size of eQVzz/h, for ²⁵Mg, which has spin 5/2 and Q = +199 mb. Every atom is held where it was in our DFT code's calculation of the field gradients.", "Mg: Vzz = −0.068 towards a neighbouring P and η = 0.03, so ²⁵Mg has C_Q = 0.327 MHz and its highest NQR line at 0.098 MHz.", "Vzz at other sites: Zr1 +1.36, Zr2 +0.85, Zr3 +0.86, P1 +0.71, P2 +0.35.", "In our tests in r²SCAN, gradients of under 10²¹ V/m² differed between the two codes by 0.09 × 10²¹ or more at one site in ten.", "The number of sites follows from the structure, which the repeat holds, so it isn't checked."]}], "notes_on_the_results": {"notes": ["At Zr1, Zr2, Zr3, P1 and P2, a coarser mesh of k-points may change the gradient by up to a quarter, or by 0.04 × 10²¹ V/m² where it is small."]}, "run_times": {"this_property": ["Our DFT code, r²SCAN single point with electric field gradients, 2 runs (12 atoms): 14 s (8×8×8 k-mesh) and 19 s (840 k-points) on 16 vCPUs (AMD EPYC)."]}}